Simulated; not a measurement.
{"formula": "InV2O6", "space_group": "P-1", "property": "magnetic ordering temperature, exchange couplings and magnons", "method": {"name": "r²SCAN linear response, with a classical Monte Carlo", "program": "The DFT code and UppASD 6.0.2", "known_error": "On insulators it came within a fifth of the measured ordering temperature for 10 of 16 in our first test, but within a quarter for only 3 of 11 in a second, where it gave 0.5 to 5 times the measured one."}, "notes": ["These values belong to the calculated collinear order, which may well not be the real one, and another order would have others.", "The spins are turned slightly, with all the electrons free to relax, and the energy is mapped on E = −Σ J e·e over pairs of unit vectors, so a positive J favours parallel spins.", "The response is on a k-mesh of 144 points, with 192 empty bands and a smearing of 0.05 eV.", "The response leaves out the U with which the crystal was relaxed.", "The model leaves out anisotropy, which can hold a collinear order against a small gain.", "The Curie–Weiss temperature is much rougher than an ordering temperature, and can have the wrong sign where couplings compete.", "A coupling's neighbours are the number of such pairs that an atom of its first site has, on average.", "With the same couplings, quantum spins S would have mean-field and Curie–Weiss temperatures (S + 1)/S times as large as these classical ones.", "An element's sites are numbered as they come in the structure.", "The remaining notes are on the crystal's structure and ground state.", "r²SCAN+U can choose the wrong magnetic order, or give one to a crystal that really has none.", "A U can give moments to a compound with one d electron that really has none, as it does the metal SrVO₃, and VO₂, whose ions really pair.", "With a U, an order of the d orbitals can distort a crystal far more than it really does."], "caution": "Some of these results are doubtful; see the notes after them.", "structure": {"cell": {"a": 5.052, "b": 6.657, "c": 7.128, "alpha": 74.45, "beta": 69.31, "gamma": 68.86}, "sites": [["In", "1a", 0, 0, 0], ["In", "1b", 0, 0, 0.5], ["V", "2i", 0.2678, 0.3613, 0.0925], ["V", "2i", 0.2709, 0.3754, 0.5883], ["O", "2i", 0.1614, 0.4253, 0.3444], ["O", "2i", 0.1732, 0.4221, 0.8598], ["O", "2i", 0.1774, 0.1173, 0.6767], ["O", "2i", 0.208, 0.1083, 0.1708], ["O", "2i", 0.3474, 0.6965, 0.493], ["O", "2i", 0.3558, 0.7012, 0.9819]], "relaxed_in": "r²SCAN+U (U = 1 eV on V)", "starting_structure": "a calculated one from the Alexandria database"}, "values": {"neel_temperature_K": null, "mean_field_temperature_K": null, "curie_weiss_temperature_K": 48, "model_keeps_the_order": false, "magnon_bandwidth_meV": null, "mean_spins_with_what_they_induce_μB": {"V2": 0.98}, "chief_couplings": [{"pair": "V2–V2", "distance_Å": 3.05, "neighbours": 1, "spins": "opposed", "J_meV": 6.62}, {"pair": "V2–V2", "distance_Å": 3.14, "neighbours": 1, "spins": "opposed", "J_meV": 0.62}, {"pair": "V2–V2", "distance_Å": 4.99, "neighbours": 1, "spins": "opposed", "J_meV": 0.62}, {"pair": "V2–V2", "distance_Å": 5.05, "neighbours": 2, "spins": "parallel", "J_meV": 0.8}, {"pair": "V2–V2", "distance_Å": 7.05, "neighbours": 2, "spins": "opposed", "J_meV": -0.62}, {"pair": "V2–V2", "distance_Å": 7.13, "neighbours": 2, "spins": "parallel", "J_meV": 1.93}, {"pair": "V2–V2", "distance_Å": 7.13, "neighbours": 2, "spins": "parallel", "J_meV": 0.14}]}, "ground_state": {"method": "r²SCAN+U", "program": "dft", "energy_above_hull_meV_per_atom": 32, "magnetic_order": "antiferromagnetic", "kind_of_order_is_decided_in_this_method": false}, "notes_on_the_results": {"notes": ["In this calculation it is an insulator.", "All of one atom's couplings add up to: V2 −0.53 meV. In such a sum each counts as positive where it favours this order. The model fades them out between 7 and 14 Å, and each sum is of the faded ones, though the chief couplings are given whole. Couplings that aren't listed change these sums markedly. In the model, parallel spins lie 6.4 meV per spin below this order, with the structure held.", "Cooled in UppASD, the model ends in a spiral or canted state, 6.7 meV per spin below this order. In that state the V2–V2 pairs at 3.05 Å that are opposed in this order have a mean cosine of +1.00, and the V2–V2 pairs at 7.75 Å that are opposed in this order have a mean cosine of +1.00.", "In a classical Monte Carlo (UppASD) the cooled state orders at 23 K, against 49 K in mean field. Since that state isn't the collinear order that was calculated, neither of its temperatures is given as a value. Couplings from small turns may not hold so far from the calculated order, so they suggest only that turning some spins would lower it. In one direction the order has next to no stiffness, so the Monte Carlo's figure depends much on the shape of the sample that was simulated, and isn't given as a value.", "In our tests this response put near neighbours' couplings up to about 4 meV too far in favour of the order that it started from. With couplings as weak as these, that can decide whether the order is stable, and raise its temperature.", "The remaining notes are on the crystal's structure and ground state.", "The crystal's relaxation began in space group C2/m with 9 atoms in the primitive cell, and didn't keep that symmetry.", "Against the structure on which the magnetic orders were first compared, the lowest one's relaxation shifts atoms by up to 0.08 Å."]}, "run_times": {"this_property": ["r²SCAN single point (18 atoms, 80 k-points, spin-polarised, light settings): 27 s on 16 vCPUs (AMD EPYC).", "r²SCAN single point with exchange couplings (18 atoms, 144 k-points, spin-polarised): 10 min on 16 vCPUs (AMD EPYC).", "UppASD, classical Heisenberg Monte Carlo temperature scan with the model's ground state (2 spins and 108 couplings per cell, supercells of some thousands of spins): 2.7 min on 16 vCPUs (AMD EPYC).", "Together these used 3.5 vCPU-hours."]}}